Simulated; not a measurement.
{"formula": "K3Ca2NpO6", "space_group": "C2/m", "property": "orbital make-up of the electronic states", "method": {"name": "r²SCAN+U (U = 1 eV on Np), with Löwdin's projections of the states", "program": "dft", "known_error": "We haven't tested it with a U on an f shell, and without a U another choice of orbitals often changes a share by 10 to 60% of itself, and typically moves a centre by 0.1 eV, or by 0.3 for an early metal's d and 0.7 for a metal's p."}, "notes": ["The DFT code projects the states on free atoms' orbitals, made orthogonal by Löwdin's method, and our own script averages over energy, so counts and shares are approximate.", "A shell's centre is the mean energy of the middle 80% of its filled states, over all its element's atoms, and its marks are the means around their 10% and 90% points. Its count includes its share of the bonds, so a formally empty shell has one too.", "What a shell has below the lowest energy that is counted, as in the 2s bands of N, O and F, is left out, so its count can be short.", "Energies are from the valence-band top, and states are counted down to −12 eV, or −17 for K 3p. A shell may have gaps between its marks, so its centre is a mean and needn't be a level. Weight in a distant band can pull a mark far out, and the centre too.", "The U lowers the filled states of the shell that it acts on and raises the empty ones, so these figures depend on its size.", "In reality the 5f states of Np are much changed by spin–orbit coupling and by correlation, which are left out, so their figures are only a rough guide.", "The shares of the highest filled and the lowest empty state are means over any states that are degenerate with them. Those within 0.3 eV can differ, since a flatter band nearby can outweigh that state.", "The rest of the states lies in shells that aren't named, such as most elements' outer s, or in no orbital, as between the atoms. Most metals' empty p shells aren't projected on, so their neighbours' counts and shares take in part of that weight.", "The empty d shell of Ca is projected on for the shares, and not for the counts.", "The d shells of Ca and Np are wide enough to take in part of the neighbours' states, so their weight in the filled states can be too high.", "The remaining notes are on the crystal's structure and ground state.", "The ground state's moments on neptunium are the spins alone, without the orbital moments that spin–orbit coupling brings. The real moments on neptunium, and their order, may be quite different, or they may vanish.", "With spin–orbit coupling a gap in r²SCAN+U is usually too narrow, so it needn't be nearer the real one than the gap without.", "r²SCAN+U can choose the wrong magnetic order, or give one to a crystal that really has none."], "caution": "The crystal's structure or ground state is in some doubt; see the notes after the results.", "values": {"filled_shells": {"K 3p": {"electrons_per_atom": 5.9, "centre_eV": -13.74, "lower_mark_eV": -14.1, "upper_mark_eV": -13.5}, "Np 6d": {"electrons_per_atom": 1.6, "centre_eV": -3.64, "lower_mark_eV": -4.0, "upper_mark_eV": -3.1}, "Np 5f": {"electrons_per_atom": 3.6, "centre_eV": -1.62, "lower_mark_eV": -3.0, "upper_mark_eV": -0.1}, "O 2p": {"electrons_per_atom": 5.0, "centre_eV": -2.69, "lower_mark_eV": -3.7, "upper_mark_eV": -1.8}}, "shares_within_0.3_eV_of_the_valence_band_top_percent": {"Np 5f": 74, "O 2p": 23, "Ca 3d": 1, "the rest": 2}, "shares_within_0.3_eV_of_the_conduction_band_bottom_percent": {"Np 5f": 80, "O 2p": 14, "Ca 3d": 2, "the rest": 4}, "shares_of_the_highest_filled_state_percent": {"Np 5f": 71, "O 2p": 27, "Ca 3d": 1, "the rest": 1}, "shares_of_the_lowest_empty_state_percent": {"Np 5f": 74, "O 2p": 14, "Ca 3d": 4, "the rest": 8}, "other_spins_edge_below_the_valence_band_top_eV": 1.55, "other_spins_edge_above_the_conduction_band_bottom_eV": 0.54, "top_and_bottom_have_opposite_spins": false}, "structure": {"cell": {"a": 6.026, "b": 10.383, "c": 6.465, "beta": 107.84}, "sites": [["K", "2a", 0, 0, 0], ["K", "4g", 0, 0.3279, 0], ["Ca", "4h", 0, 0.1664, 0.5], ["Np", "2d", 0, 0.5, 0.5], ["O", "4i", 0.2571, 0, 0.6884], ["O", "8j", 0.2172, 0.3477, 0.689]], "relaxed_in": "r²SCAN+U (U = 1 eV on Np)", "starting_structure": "a calculated one from the Alexandria database"}, "ground_state": {"method": "r²SCAN+U", "program": "dft", "energy_above_hull_meV_per_atom": 0, "magnetic_order": "ferromagnetic", "kind_of_order_is_decided_in_this_method": false}, "notes_on_the_results": {"notes": ["The highest energy at which K 3p holds most of the states is −13.46 eV, and the next band begins 9.25 eV above that.", "The remaining notes are on the crystal's structure and ground state.", "The magnetic order is undecided, since the lowest states are too close to rank with confidence.", "The electrons with a U may settle in several states, and this is the lowest that a search found in this cell."]}, "run_times": {"this_property": ["r²SCAN+U single point with density of states, 2 runs (12 atoms, 100 k-points, 1,089-point k-mesh for the density of states, spin-polarised): 32 to 92 s each on 16 vCPUs.", "Of these, the runs added for the analysis of the shells (methods run: r²SCAN+U) used 8.5 vCPU-minutes.", "Of these, the runs added for the analysis of the band edges (methods run: r²SCAN+U) used 25 vCPU-minutes.", "A calculation may also rest on runs that weren't added for it."]}}